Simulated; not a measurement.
{"film": "amorphous Al₃O₃N", "guest": "Y", "method": "Plane-wave PAW DFT in our DFT code, at Γ, in fixed periodic cells with one added atom of the guest. Many starts were proposed by a learned potential, and r²SCAN found every structure here, with a cutoff of 330 eV, coarse grids and a held total spin. Energies are single points at those structures, with a free spin and the program's search for lower electronic states, in r²SCAN, r²SCAN+rVV10 and PBEsol at 570 eV, and in HSE06 and DD-PBE0 at 510 eV. (The cutoffs are smooth, and the program's warnings quote their upper ends, 10% higher.) Another method may prefer another site, spin or path than r²SCAN's. DD-PBE0 is PBE0 with 1/ε∞ of exact exchange, here 0.31. A full shell with a wide gap was tested for a magnetic state only in r²SCAN. There is no spin–orbit coupling, and no thermal or zero-point term. A cell's highest filled and lowest empty Kohn–Sham levels are given where they lie at the guest, shifted for its images, which can put them outside the gap.", "cells": "The film is modelled by 6 periodic cells, with no surface, which were chosen from 12 for a low energy and a wide gap. First the learned potential PET-MAD-S 1.6 quenched them from the melt at a median rate of about 60 K/ps, with springs to keep hot anions from pairing. r²SCAN, in an earlier build of our DFT code, then aged each by keeping whichever of over 100 local disturbances lowered it, and r²SCAN+rVV10 relaxed it to zero stress. This record uses 2 of them.", "check_against_measurements": "We found no measured energy of solution or charge level to check these against. Ten ions' bonds in silica, two silicate glasses and As₂Se₃ were a mean of 3.7% from those in X-ray absorption, and mostly too long, which missed our mark of 3%. The measured ions have compensating charges nearby, which these lack, and six are in a glass of another composition.", "known_errors": "Cells scatter by a median 0.14 eV, and in 10 trials another seed's first search moved the stablest energy by a mean of 0.15 eV (each about 6% of a typical one), and at worst by 0.65 eV. In cells four times as large, 9 energies at charge +1 moved by a mean of 0.02 eV (about 1%), 16 at +2 by 0.10 eV (2%), and 10 at higher charges by 0.25 eV (5%), and at worst by 0.53 eV. About a tenth of charged sites have a potential that is centred away from the guest, and can be further off. VASP's r²SCAN, at the same structures, differed from 21 energies of solution by a mean of 0.04 eV (1.5%). A search twice as hard found a site over 0.1 eV lower for 16 of 81 charges, and ended that much higher for 3. Real films have rarer and deeper sites, and other defects, than a few small cells do, and their density may differ.", "film_alone": {"atoms_in_a_cell": {"Al": 48, "N": 16, "O": 48}, "density_g_per_cm3": 3.19, "r²SCAN_permittivity_at_Γ_as_a_median_of_three_cells": {"static": 8.93, "optical": 3.19}, "gap_at_Γ_eV": {"r²SCAN": 3.8, "r²SCAN+rVV10": 3.74, "PBEsol": 3.14, "HSE06": 4.7, "DD-PBE0": 5.99}}, "definitions": "An energy of solution is that of moving one atom from its own crystal (hcp Y, relaxed in each semilocal method on a dense mesh), or from the vacuum, to the lowest site found in a cell. Any electrons go to or from the middle of that method's gap. A real contact sets another Fermi level, and each eV higher adds the charge × 1 eV, so a negative energy needn't mean that the metal dissolves. A charge is the whole cell's, and needn't be the guest's oxidation state. Its images are corrected by Kumagai and Oba's scheme. Charges from 0 to +3 were tried. A learned potential relaxed over 100 starts in a cell, in its voids and its bonds, and at each charge r²SCAN relaxed the lowest few and some others. The guest replaces no atom, so a slow reaction with the film could end lower. A charge has values only if r²SCAN leaves no loose electron, hole or spin in the film in at least half of the cells, though the film's own bonds may take up or give a pair of electrons. A level under 0 or over the gap lies in a band. Two of the film's atoms count as bonded up to 0.33 Å over their covalent radii's sum, unless both are Si, Ge, B or P and they share two or more N, O or C neighbours. A bond is listed as broken or made only if their distance also changes by over 0.5 Å, and a metal's contacts with metals, Si or Ge aren't listed.", "stablest_charge_at_mid-gap": {"r²SCAN": "+3", "r²SCAN+rVV10": "+3", "PBEsol": "+3", "HSE06": "+3", "DD-PBE0": "+3"}, "its_mean_energy_of_solution_eV": {"from_its_crystal": {"r²SCAN": -2.41, "r²SCAN+rVV10": -2.71, "PBEsol": -2.76}, "from_the_free_atom": {"r²SCAN": -6.52, "r²SCAN+rVV10": -7.04, "PBEsol": -7.37, "HSE06": -7.09, "DD-PBE0": -7.45}}, "references'_moments_μB": {"the_free_atom": 1.0, "an_atom_of_its_crystal": {"r²SCAN": 0.7, "r²SCAN+rVV10": 0.6, "PBEsol": 0.0}}, "mean_charge_levels_over_the_valence_edge_eV": {"r²SCAN": {"+3/+1": 2.75}, "r²SCAN+rVV10": {"+3/+1": 2.74}, "PBEsol": {"+3/+1": 2.42}, "HSE06": {"+3/+1": 3.41}, "DD-PBE0": {"+3/+1": 4.13}}, "methods_agree_on": {"the_stablest_charge": true, "the_sign_from_its_crystal": true, "the_sign_from_the_free_atom": true}, "by_charge": {"+1": {"mean_from_its_crystal_eV": {"r²SCAN": -0.71, "r²SCAN+rVV10": -0.96, "PBEsol": -1.06}, "mean_from_the_free_atom_eV": {"r²SCAN": -4.82, "r²SCAN+rVV10": -5.29, "PBEsol": -5.67, "HSE06": -4.98, "DD-PBE0": -5.17}, "r²SCAN_lowest_sites": {"cell 1": {"from_its_crystal_eV": -0.59, "charge_correction_in_that_eV": 0.27, "film's_bonds_changed": {"broken": {"Al–O": 5, "Al–N": 1}, "made": {"Al–N": 1, "Al–O": 4}}, "neighbours_Å": "O 2.11, O 2.17, O 2.30, N 2.44, O 2.46, O 2.50, O 2.79, O 2.88, O 3.02, O 3.04", "guest's_Bader_charge_e": 2.22, "cell's_moment_μB": 0, "atoms_within_3.6_Å_of_the_guest_xyz": "O -0.22 -1.88 -0.94; O 1.98 0.71 -0.53; O -0.69 2.18 0.25; N -2.34 -0.57 0.39; O 1.01 0.85 2.07; O -0.31 -1.49 1.98; O -1.85 0.77 -1.94; O 2.13 -1.77 0.80; Al -2.04 -2.10 -0.64; O 0.32 2.19 -2.05; O 1.03 -0.39 -2.83; Al -2.89 0.95 -0.50; Al -2.11 -0.97 2.13; Al 0.16 -0.19 3.15; Al 3.07 0.06 0.78; Al 0.89 3.01 -0.46; Al 2.18 0.84 -2.29; Al 1.07 -2.18 -2.21; Al -1.46 2.24 1.91; Al 0.96 -2.69 1.76; N -1.55 0.61 2.98; Al -1.49 2.59 -1.69"}, "cell 2": {"from_its_crystal_eV": -0.83, "charge_correction_in_that_eV": 0.35, "film's_bonds_changed": {"broken": {"Al–O": 8}, "made": {"Al–O": 7}}, "neighbours_Å": "O 2.19, O 2.25, O 2.31, N 2.33, O 2.38, O 2.42, O 2.44, O 3.12", "cell's_moment_μB": 0, "atoms_within_3.6_Å_of_the_guest_xyz": "O -1.73 -0.01 1.33; O 1.34 1.43 -1.11; O -1.10 2.03 -0.05; N 0.16 -2.19 0.79; O 1.38 -0.03 1.93; O 0.81 -1.41 -1.80; O -1.84 -0.89 -1.35; Al 0.00 2.52 -1.32; Al 1.70 -2.26 -0.50; Al -1.53 -1.68 1.95; O 2.95 -0.89 -0.50; Al -3.10 -0.38 0.18; Al 1.12 -1.74 2.36; Al 2.84 0.57 -1.54; Al -2.07 -2.72 -0.86; Al 1.34 1.35 3.00"}}}, "+3": {"mean_from_its_crystal_eV": {"r²SCAN": -2.41, "r²SCAN+rVV10": -2.71, "PBEsol": -2.76}, "mean_from_the_free_atom_eV": {"r²SCAN": -6.52, "r²SCAN+rVV10": -7.04, "PBEsol": -7.37, "HSE06": -7.09, "DD-PBE0": -7.45}, "r²SCAN_lowest_sites": {"cell 1": {"from_its_crystal_eV": -1.7, "charge_correction_in_that_eV": 1.77, "film's_bonds_changed": {"broken": {"Al–N": 3, "Al–O": 5}, "made": {"Al–O": 7, "Al–N": 3}}, "neighbours_Å": "O 2.15, O 2.18, O 2.31, O 2.33, N 2.34, O 2.39, O 2.50", "guest's_Bader_charge_e": 2.2, "cell's_moment_μB": 0, "highest_filled_level": {"over_the_film's_valence_edge_eV": -1.67, "share_on_the_guest": 0.04}, "atoms_within_3.6_Å_of_the_guest_xyz": "O 0.07 -2.14 -0.08; O 2.07 0.64 0.18; O -1.84 0.97 -1.01; O -0.54 2.09 0.89; N -1.94 -0.59 1.18; O 1.14 -0.49 -2.04; O 0.55 2.01 -1.38; Al -1.83 -2.18 0.21; Al -2.62 1.02 0.65; Al 2.37 0.78 -1.60; Al 1.09 2.86 0.27; Al -1.17 2.68 -0.99; Al 1.28 -2.39 -1.50; O -2.11 -1.83 -1.53; O 0.15 -1.48 2.87; O 0.73 1.07 3.04; O 2.42 -1.92 1.48; Al -0.98 1.90 2.68; Al 3.20 -0.13 1.31; Al -1.60 -1.04 2.92; Al 0.10 -0.51 -3.55"}, "cell 2": {"from_its_crystal_eV": -3.12, "charge_correction_in_that_eV": 1.83, "film's_bonds_changed": {"broken": {"Al–O": 7, "Al–N": 1}, "made": {"Al–O": 5}}, "neighbours_Å": "O 2.15, N 2.27, O 2.27, O 2.31, O 2.35, O 2.46", "guest's_Bader_charge_e": 2.23, "cell's_moment_μB": 0, "atoms_within_3.6_Å_of_the_guest_xyz": "O -1.92 0.87 0.41; N 0.57 -2.18 0.27; O 1.48 0.00 1.73; O 1.44 1.09 -1.43; O -0.07 2.33 0.31; O -1.49 -0.83 -1.77; Al 0.33 2.42 -1.45; Al 1.35 -1.76 1.92; O -0.47 -1.24 2.82; Al 1.81 -2.30 -1.10; Al -3.14 -0.27 -0.05; O -0.86 1.87 -2.58; Al -1.84 2.61 0.95; O 0.86 -1.92 -2.58; N -2.64 -1.98 0.51; Al 1.47 1.45 2.69; Al -1.15 0.19 -3.21; Al -1.86 -2.57 -1.30; O 3.13 -1.06 -0.94; Al 3.02 0.46 -1.86; Al -1.87 -2.12 2.20"}}}}, "charges_with_no_value": {"0": "In r²SCAN an electron lies in the film, away from the guest, in most or all of the cells.", "+2": "In r²SCAN an electron lies in the film, away from the guest, in most or all of the cells."}, "doubts": ["Some of these results are doubtful; see the notes after them."], "notes_on_the_results": {"doubts": ["At charge +1 in cell 1, in r²SCAN, r²SCAN+rVV10, PBEsol and HSE06, an electron lies in the film, away from the guest."]}, "run_times": ["the guest's starting places, by geometry alone, 2 runs: 6 to 9 s each on 4 vCPUs (AMD EPYC 9755).", "relaxations with a learned potential, and not DFT, 16 runs (113 atoms): 3 to 18 s each on one shared H100.", "relaxations at each charge, in r²SCAN at the searches' cutoff, in our DFT code, 2 runs (113 atoms): 54 to 57 s each on one H100.", "single points in r²SCAN, then r²SCAN+rVV10, then PBEsol, with the search for lower states, in our DFT code, 6 runs (112 to 113 atoms): 37 to 236 s each on 8 vCPUs (AMD EPYC, AMD EPYC 9755).", "single points in HSE06, then DD-PBE0, with the search for lower states, in our DFT code, 2 runs (112 atoms): 12 to 13 s each on one H200.", "relaxations at each charge, in r²SCAN at the searches' cutoff, in our DFT code, 2 runs (113 atoms): 51 to 53 s each on 4 vCPUs (AMD EPYC 9755).", "single points in HSE06, then DD-PBE0, with the search for lower states, in our DFT code, 4 runs (113 atoms): 14 to 26 s each on one H100.", "relaxations of the film with the guest taken out, in r²SCAN at the searches' cutoff, in our DFT code, 2 runs (112 atoms): 135 to 238 s each on 4 vCPUs (AMD EPYC 9755).", "single points in r²SCAN, with the search for lower states, in our DFT code, 2 runs (112 atoms): 95 to 127 s each on 8 vCPUs (AMD EPYC 9755).", "the free atom in r²SCAN, in our DFT code (1 atoms): 145 s on 8 vCPUs (AMD EPYC).", "the free atom in r²SCAN+rVV10, in our DFT code (1 atoms): 207 s on 8 vCPUs (AMD EPYC).", "the free atom in PBEsol, in our DFT code (1 atoms): 84 s on 8 vCPUs (AMD EPYC).", "the free atom in HSE06, in our DFT code (1 atoms): 171 s on 8 vCPUs (AMD EPYC).", "the free atom in DD-PBE0, in our DFT code (1 atoms): 242 s on 8 vCPUs (AMD EPYC 9755).", "the guest's own crystal, relaxed in r²SCAN, in our DFT code (2 atoms): 64 s on 8 vCPUs (AMD EPYC).", "the guest's own crystal, relaxed in r²SCAN+rVV10, in our DFT code (2 atoms): 63 s on 8 vCPUs (AMD EPYC).", "the guest's own crystal, relaxed in PBEsol, in our DFT code (2 atoms): 26 s on 8 vCPUs (AMD EPYC)."]}